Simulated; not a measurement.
{"reaction": "Ru(acac)2(CO)2 → Ru(acac)(CO)2 + acac", "what": "Loss of acac from bis(acetylacetonato)dicarbonylruthenium as a radical, in the gas", "ligands": {"acac": "acetylacetonato", "CO": "carbonyl"}, "about": "Each species is calculated as one uncharged molecule in vacuum, in its lowest form found, whatever its form in a real solid, liquid or vapour. Molecules are chosen to fill series, and some have never been made.", "series": ["Loss of X from Ru(CO)2X2 as a radical, in the gas"], "method": {"program": "The DFT code, in Gaussian basis sets, with all electrons and scalar relativity (X2C).", "structures": "Shapes, conformers and spins were searched with the learned potential OrbMol-v2. The lowest few of each spin were then relaxed in PBE0-D3(BJ), which also gave the harmonic vibrations. That used x2c-TZVPPall on C and H, and the energies' basis on other atoms.", "energies": "Single points on those structures, each with a search for lower electronic states, in x2c-TZVPPall (quadruple zeta from K on) with added diffuse functions, and with no counterpoise correction. Open shells are unrestricted, and so is a singlet where that lowers it. Each species has the spin that is lowest in ωB97M-V, which is the main method. ωB97M(2) is a double hybrid. Its second-order term can fail badly for a partly filled d shell, above all in the first row.", "CCSD(T)": "On restricted Hartree–Fock orbitals, in x2c-TZVPPall, plus MP2's change on going to x2c-QZVPPall with added diffuse functions. Hf to Hg instead have cc-pwCVTZ-PP and cc-pwCVQZ-PP, with core potentials. The valence is correlated, with any shells just under it, and the rest is frozen. It isn't extrapolated to a complete basis.", "thermal_terms": "An ideal gas at 1 bar, of rigid rotors with PBE0-D3(BJ)'s unscaled harmonic vibrations. The entropy of modes under about 100 cm⁻¹ is damped by Grimme's formula. Only one conformer counts, so entropies and free energies of floppy molecules are rough. All the methods share these terms, and the spin–orbit shift.", "charges_and_bond_orders": "Intrinsic charges and spin populations come from the DFT code's own form of intrinsic atomic orbitals, and bond orders are Wiberg–Mayer indices in similar orbitals.", "spin_orbit_coupling": "Its shift is that of self-consistent two-component PBE0, in a triple-zeta basis with spin–orbit core potentials on heavy atoms. A light degenerate radical has its first-order lowering instead, and a free F, Cl or Br atom has its hydride's shift plus that lowering (an atom's from the DFT code's built-in PBE atom)."}, "check_against_measurements": "This reaction counts as unchecked, as the check had too few cases like it. On 30 measured transition metals' bond enthalpies (nearly all to F, Cl or methyl, and none of them to Zr or Hf), ωB97M-V is off by a mean of 18 kJ/mol (4.8%), and passes the marks that were set beforehand.", "check_of_the_search": "Of 139 random reactions that were searched again, with 2.5 times the effort and other random starts, 0 of 263 species and 2 of 32 saddles came out over 4 kJ/mol lower. The largest fall in a barrier was 41 kJ/mol (13%). The reaction enthalpies moved by a mean of 0.1 kJ/mol (0.04%). That leaves out 1 whose repeat hadn't ended.", "products_less_reactants": {"enthalpy_at_298_K_kJ_per_mol": {"ωB97M-V": 309.4, "PBE0-D3(BJ)": 295.1, "r²SCAN-D4": 317.4, "ωB97M(2)": 335.0, "CCSD(T)": 319.3}, "agreement": "The 5 values agree on its sign. They span 40 kJ/mol, or 13% of ωB97M-V's.", "its_parts_kJ_per_mol": {"ωB97M-V electronic energy": 322.6, "spin–orbit shift": -0.3, "PBE0-D3(BJ) zero-point energy": -15.3, "heating to 298 K": 2.4}, "PBE0-D3(BJ)_entropy_at_298_K_J_per_mol_K": 228, "ωB97M-V_Gibbs_energy_at_1_bar_kJ_per_mol": {"298 K": 241, "500 K": 193, "700 K": 145}, "D3(BJ)_dispersion's_part_of_PBE0's_value_kJ_per_mol": 21.8}, "the_broken_bond_in_PBE0-D3(BJ)": {"ligand": "acac", "binds": "by 2 of its 2 possible donor atoms", "distances_Å": {"Ru–O": [2.045, 2.058]}, "sum_of_those_bonds'_orders": 0.73, "ligand's_intrinsic_charge_e": -0.46, "ligand's_Bader_charge_e": -0.59, "electronic_energy_to_part_the_unrelaxed_fragments_kJ_per_mol": 468, "their_relaxation_afterwards_kJ_per_mol": {"the rest": -99, "the ligand": -60}}, "ceilings_on_the_rate": {"method": "A rough ceiling, as no path was searched: the equilibrium constant, times the rate at which the two products would rejoin if every collision of hard spheres 5 Å across did so, and at most kT/h. A barrier to rejoining, a change of spin or the need to line up makes the real rate lower, perhaps by powers of ten. It's the forward rate alone, in the high-pressure limit, so a small molecule at a reactor's pressure can be far slower, and a surface far faster. The rates aren't checked against measurements, and an error of 10 kJ/mol changes one 8-fold at 300 °C. The methods share their entropies, whose error can be tenfold too, and isn't in the spread.", "200 °C": {"log10_of_the_rate_per_s": {"ωB97M-V": -12.4, "PBE0-D3(BJ)": -10.8, "r²SCAN-D4": -13.3, "ωB97M(2)": -15.2, "CCSD(T)": -13.5}, "spread_across_methods_in_powers_of_ten": 4.4, "in_ωB97M-V": {"set_by": "the products' parting", "ΔH_kJ_per_mol": 308, "log10_of_the_prefactor_of_exp(−ΔH/RT)_per_s": 21.7}}, "300 °C": {"log10_of_the_rate_per_s": {"ωB97M-V": -6.4, "PBE0-D3(BJ)": -5.1, "r²SCAN-D4": -7.1, "ωB97M(2)": -8.7, "CCSD(T)": -7.3}, "spread_across_methods_in_powers_of_ten": 3.6, "in_ωB97M-V": {"set_by": "the products' parting", "ΔH_kJ_per_mol": 308, "log10_of_the_prefactor_of_exp(−ΔH/RT)_per_s": 21.6}}, "400 °C": {"log10_of_the_rate_per_s": {"ωB97M-V": -2.2, "PBE0-D3(BJ)": -1.1, "r²SCAN-D4": -2.8, "ωB97M(2)": -4.2, "CCSD(T)": -3.0}, "spread_across_methods_in_powers_of_ten": 3.1, "in_ωB97M-V": {"set_by": "the products' parting", "ΔH_kJ_per_mol": 306, "log10_of_the_prefactor_of_exp(−ΔH/RT)_per_s": 21.6}}}, "species": [{"species": "Ru(acac)2(CO)2", "name": "bis(acetylacetonato)dicarbonylruthenium", "formula": "C12H14O6Ru", "spin": "singlet", "spins_tried": ["singlet", "triplet", "quintet"], "starts_relaxed": {"by the learned potential": 46, "by DFT, until clearly higher": 5}, "in_PBE0-D3(BJ)": {"bonds_to_the_centre": [{"ligand": "acac", "count": 2, "binds": "by 2 of its 2 possible donor atoms", "distances_Å": {"Ru–O": [2.045, 2.058]}, "sum_of_those_bonds'_orders": 0.73, "ligand's_intrinsic_charge_e": -0.46}, {"ligand": "CO", "count": 2, "distances_Å": {"Ru–C": 1.863}, "bond_order": 1.06, "relaxed_force_constant_N_per_m": 314, "ligand's_intrinsic_charge_e": 0.0}], "angles_degrees": {"C–Ru–C": [90], "C–Ru–O": [91, 93, 176], "O–Ru–O": [84, 91, 174]}, "centre's_charge_e": {"intrinsic": 0.92, "Bader": 1.4}, "dipole_moment_D": 3.62, "highest_filled_level_eV": -6.32, "orbital_gap_eV": 5.09, "zero_point_energy_kJ_per_mol": 644.0, "entropy_at_298_K_J_per_mol_K": 625, "strongest_harmonic_infrared_bands_[cm⁻¹,km/mol]": [[1575, 663], [1644, 716], [1660, 353], [2091, 868], [2153, 812]], "atoms_Å": "Ru 0.000 0.000 0.000; C 3.088 -3.018 -0.146; C 2.350 -1.781 0.269; O 1.302 -1.544 -0.397; C 2.852 -1.009 1.319; C 2.307 0.179 1.815; C 2.997 0.870 2.953; O 1.265 0.771 1.410; H 3.410 -2.909 -1.183; H 2.404 -3.868 -0.110; H 3.953 -3.218 0.481; H 3.757 -1.360 1.792; H 2.311 0.928 3.800; H 3.906 0.357 3.260; H 3.237 1.894 2.662; C -2.576 -2.622 -2.225; C -1.863 -2.018 -1.052; O -1.218 -0.965 -1.329; C -1.968 -2.643 0.194; C -1.372 -2.227 1.387; C -1.613 -3.017 2.638; O -0.623 -1.220 1.536; H -3.169 -3.491 -1.947; H -3.221 -1.870 -2.683; H -1.837 -2.913 -2.974; H -2.574 -3.535 0.237; H -0.651 -3.319 3.058; H -2.098 -2.376 3.376; H -2.228 -3.898 2.464; C 0.692 1.077 -1.353; O 1.113 1.734 -2.183; C -1.277 1.304 0.374; O -2.056 2.101 0.607"}}, {"species": "Ru(acac)(CO)2", "name": "(acetylacetonato)dicarbonylruthenium", "formula": "C7H7O4Ru", "spin": "doublet", "⟨S²⟩_in_ωB97M-V": 0.754, "spins_tried": ["doublet", "quartet"], "starts_relaxed": {"by the learned potential": 30, "by DFT, until clearly higher": 3}, "in_PBE0-D3(BJ)": {"bonds_to_the_centre": [{"ligand": "acac", "count": 1, "binds": "by 2 of its 2 possible donor atoms", "distances_Å": {"Ru–O": [2.054, 2.055]}, "sum_of_those_bonds'_orders": 0.64, "ligand's_intrinsic_charge_e": -0.54}, {"ligand": "CO", "count": 2, "distances_Å": {"Ru–C": 1.86}, "bond_order": 1.13, "relaxed_force_constant_N_per_m": 338, "ligand's_intrinsic_charge_e": -0.06}], "angles_degrees": {"C–Ru–C": [89], "C–Ru–O": [92, 179], "O–Ru–O": [87]}, "centre's_charge_e": {"intrinsic": 0.67, "Bader": 1.01}, "centre's_intrinsic_spin_population": 1.08, "dipole_moment_D": 3.97, "highest_filled_level_eV": -6.73, "orbital_gap_eV": 3.81, "zero_point_energy_kJ_per_mol": 343.0, "entropy_at_298_K_J_per_mol_K": 480, "strongest_harmonic_infrared_bands_[cm⁻¹,km/mol]": [[1444, 133], [1582, 393], [1642, 554], [2070, 1016], [2140, 850]], "atoms_Å": "Ru 0.000 0.000 0.000; C 4.017 -1.656 -0.099; C 2.898 -0.746 0.306; O 1.785 -0.988 -0.251; C 3.141 0.269 1.233; C 2.190 1.185 1.687; C 2.590 2.229 2.683; O 0.974 1.227 1.329; H 4.172 -1.573 -1.176; H 3.731 -2.690 0.105; H 4.946 -1.428 0.418; H 4.143 0.354 1.627; H 1.956 2.143 3.567; H 2.411 3.218 2.256; H 3.635 2.146 2.976; C -0.867 -1.122 -1.203; O -1.397 -1.814 -1.942; C -1.607 0.906 0.238; O -2.594 1.464 0.384"}}, {"species": "acac", "name": "the neutral radical of the acetylacetonato ligand", "formula": "C5H7O2", "smiles": "CC(=O)C=C(C)[O]", "spin": "doublet", "⟨S²⟩_in_ωB97M-V": 0.77}], "run_times": ["search over shapes, conformers and spins, with the learned potential OrbMol-v2, 3 runs (14 to 33 atoms): 49 to 812 s each on 4 vCPUs (AMD EPYC).", "PBE0-D3(BJ) relaxations and vibrations, in the DFT code (33 atoms): 952 s on 16 vCPUs (AMD EPYC).", "single points in four functionals, with PBE0's charges and bond orders, in the DFT code (33 atoms): 260 s on 16 vCPUs (AMD EPYC).", "PBE0-D3(BJ) relaxations and vibrations, in the DFT code (19 atoms): 729 s on 8 vCPUs (AMD EPYC).", "single points in four functionals, with PBE0's charges and bond orders, in the DFT code (19 atoms): 353 s on 8 vCPUs (AMD EPYC).", "PBE0-D3(BJ) relaxations and vibrations, in the DFT code (14 atoms): 62 s on 4 vCPUs (AMD EPYC).", "single points in four functionals, with PBE0's charges and bond orders, in the DFT code (14 atoms): 60 s on 4 vCPUs (AMD EPYC).", "PBE0 single points without and with spin–orbit coupling, in the DFT code (33 atoms): 21 s on 16 vCPUs (AMD EPYC).", "CCSD(T) in a triple-zeta basis, and MP2 in a quadruple-zeta one, in the DFT code, 2 runs (19 to 33 atoms): 89 to 200 s each on one H200.", "PBE0 single points without and with spin–orbit coupling, in the DFT code (19 atoms): 92 s on 8 vCPUs (AMD EPYC).", "PBE0 single points without and with spin–orbit coupling, in the DFT code (14 atoms): 97 s on 4 vCPUs (AMD EPYC).", "CCSD(T) in a triple-zeta basis, and MP2 in a quadruple-zeta one, in the DFT code (14 atoms): 330 s on 16 vCPUs (AMD EPYC).", "PBE0-D3(BJ) single points of the two unrelaxed fragments, in the DFT code (19 atoms): 13 s on 16 vCPUs (AMD EPYC)."]}